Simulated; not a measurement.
{"property": "capture of carriers at a defect's level", "host": "α-quartz SiO₂", "formula": "SiO2", "space_group": "P3_221", "defect": "S on a site of O next to Sn on a site of Si", "symbol": "S_O–Sn_Si", "level": "(+2/+1)", "method": "Every value is calculated by DFT, and not measured, in our plane-wave PAW DFT code. Each is under its method's name: the screened hybrid HSE06; DD-r²SCAN, which is r²SCAN with a share of 1/ε∞ = 0.417 of unscreened exact exchange; the middle-range hybrid HISS; or plain r²SCAN, whose gap is too narrow. The cell has 144 sites, on r²SCAN's lattice, with one mean-value k-point and smooth cutoffs centred on 510 eV (HSE06 and HISS) and 540 eV (DD-r²SCAN and r²SCAN). Each charge's start came from a search of many sites, shapes and spins in r²SCAN and HSE06, on an earlier build. HSE06 relaxed those starts. To find two states that a downhill path joins, one charge's structure is then given the other charge and relaxed. Each method relaxed both states at those spins, and followed each along the line through the minima, with closed shells kept unpolarised. Lower electronic states were searched for at both minima's structures, and not at the other points. The points take a looser SCF tolerance than the default, which moved a test's energy by under 0.2 meV. Where the carrier leaves its orbital on the defect, the difference of the two curves is extended as a straight line. Levels have Kumagai and Oba's correction (Phys. Rev. B 89, 195205), and count from that method's own band edges. The ions beyond the cell are added, as a second vibration that a point charge displaces, to the relaxation energies, Huang–Rhys factors, light, barriers and cross-sections. Cross-sections follow Alkauskas, Yan and Van de Walle (Phys. Rev. B 90, 075202), on each method's anharmonic curves. All take HSE06's electron–phonon coupling with the bands within 26 meV of the edge, uncorrected for the cell's charge, and a point charge's Sommerfeld factor at HSE06's harmonic mean mass. That analysis is by our own code. There is no spin–orbit coupling, dispersion term, vibrational entropy or narrowing of the gap by vibrations.", "lab_check": {"result": "This kind missed most of the marks that were set before it was compared with measurements. Only its levels passed. The figures are HSE06's, mostly for Si, Ge and GaN, and no gate oxide or silicon nitride was checked.", "levels": "Passed in HSE06 and DD-r²SCAN, and missed in the other two. 55 of 57 were found, and missed by 0.13 eV on average (10% of the gap), and by up to 0.67. DD-r²SCAN's missed by 0.13, HISS's by 0.18 and r²SCAN's by 0.28. Differences within a host missed by 0.14 eV, which is 90% of their mean size, though those over 0.2 eV had the right sign in 93% of pairs. The only three in oxides (Ga₂O₃ and ZnO) were all about 0.4 eV too shallow (34 to 71% of their depth). HSE06's gaps of GaN and AlN are 8% too narrow, and the other hybrids' 5 to 16% too wide. Oxides' gaps may be further off.", "relaxation_energies": "Missed. 20 were too large by 0.17 eV on average (53% of the measured mean), as an offset and not a factor, and the other hybrids' were larger still. In GaN about 0.07 eV of that comes from how the measured ones are defined. Changes within a host were good to 28%, and those over 0.1 eV had the right sign in 96% of pairs. Ten phonon energies were 37% too low, largely as they leave out the ions beyond the cell.", "light": "Missed. All 16 energies were too low, by 0.45 eV on average (17%; DD-r²SCAN's missed by 12% and HISS's by 11%) and by up to 1.3 in ZnO, though changes over 0.2 eV within a host all had the right sign. Ten widths in GaN were within 11% on average, but their order was unreliable.", "cross_sections": "Missed badly. 30 of 44 got a value. The 16 that release under three times their relaxation energy were off by a median factor of 10, and by up to 10⁵. The other 14 were off by a median factor of about 6,000, and by up to 10¹⁰ or more, nearly all too low, as were all 7 at attractive centres.", "barriers": "Missed. The cross-sections' own had a value for only 11, which missed by 0.02 eV on average, or as much as their size. Of the 16 classical barriers on the curves, 8 were under 0.1 eV, and the rest were 0.12 to 2.3 eV. So a high barrier or a small cross-section here doesn't show that the real capture is slow."}, "known_error": "A random sample, of 69 levels of 25 defects, was repeated in HSE06 in a cell about twice as large, at one k-point. In gaps over 2 eV the levels moved by 0.3% of the gap on average, the relaxation energies by 1.5% of their mean and the barriers by 5% of theirs. In narrower gaps those were 1.3%, 7% and 27%, the last mostly in a few cases. Cross-sections typically moved under twofold, but at worst by over 10⁵ (in Ge). By the later, fuller set of those repeats, about one in nine distances between the minima, and one in seven Huang–Rhys factors, moved by 10% or more. Searching 26 crossings in all coordinates changed their barriers by about 20% of their mean, and lowered 5 by over 0.1 eV. In a small cell, VASP's HSE06 repeated 172 sums of the two relaxation energies to 0.3% of their mean in the wider gaps, and to 0.5% in the narrower. In one more it ended in another electronic state, and was 55% higher. A barrier that rests on an extended curve is rough. Searching 61 defects again, with three times the random moves, found a lower state at 7 of their 183 stable charges (4%).", "definitions": "Q is the mass-weighted distance along the straight line from the higher charge's minimum (x = 0) to the lower's (x = 1). A charge's relaxation energy is its energy at the other's structure above its own minimum. Its phonon energy is from the cell's curvature along Q about that minimum, and its Huang–Rhys factor counts the phonons in its relaxation. A barrier on the curves is the least classical energy at which the two states meet, with the carrier at its band's edge. Tunnelling or a crossing off the line can make a real activation energy far lower, and a repulsive centre's field adds to it. Marcus's is (released − λ)²/4λ, for the mean relaxation energy λ, where the two are within twofold. A capture is inverted if it releases more than the final charge's relaxation energy. Light's energies are vertical ones, between the level and that band's edge. They're given where they lie in the gap and both charges keep the carrier on the defect, and don't show that it glows. A width is at half height, for a Gaussian. It takes one vibration along the line for all those in the cell, and so is narrower than they would give wherever soft and stiff ones both take part. A cross-section is for direct capture by many phonons alone, into one final structure, and is the coefficient over √(3kT/m), with the density-of-states mass. It leaves out capture through excited or hydrogen-like states, other vibrations, Auger capture and light, so a real one can be far larger. The carrier is taken to be in its band, though many oxides trap holes by themselves. A host's atom between the sites, with an empty site beside it, has sometimes just swung aside by about 1 Å, with its bonds whole. A small v is a vacancy.", "notes_with_values_in_HSE06_unless_they_name_another_method": ["Some of these results are doubtful; see the notes after them."], "band_gap_eV": {"HSE06": 7.82, "DD-r²SCAN": 10.58, "HISS": 8.97, "r²SCAN": 6.61}, "level_above_valence_band_eV": {"HSE06": 0.46, "DD-r²SCAN": 1.85, "HISS": 1.04, "r²SCAN": -0.48}, "distance_between_the_minima_u½Å": {"HSE06": 14.98, "DD-r²SCAN": 15.19, "HISS": 15.22, "r²SCAN": 14.45}, "longest_move_of_an_atom_Å": {"HSE06": 1.06, "DD-r²SCAN": 1.05, "HISS": 1.06, "r²SCAN": 1.03}, "part_of_each_relaxation_energy_from_ions_beyond_the_cell_eV": 0.33, "states": [{"charge": 2, "net_spin_μB": 0, "structure_in_HSE06": "One S lies between the sites, with 1 O at 1.80 Å and 1 Si at 2.26 Å. One Sn lies between the sites, with 5 O at 1.86 to 2.29 Å. A 2-fold site of O is empty, 1.04 Å from the S and 3.14 Å from the Sn. A 4-fold site of Si is empty, 1.65 Å from the S and 1.58 Å from the Sn. The two empty sites are 1.62 Å apart. Those two atoms are 3.18 Å apart.", "relaxation_is_a_rough_one_from_an_extended_curve_in": "HSE06", "relaxation_energy_eV": {"HSE06": 2.18, "DD-r²SCAN": 3.01, "HISS": 2.81, "r²SCAN": 1.15}, "phonon_energy_meV": {"HSE06": 27, "DD-r²SCAN": 29, "HISS": 29, "r²SCAN": 26}, "Huang_Rhys_factor": {"HSE06": 70.0, "DD-r²SCAN": 96.0, "HISS": 89.0, "r²SCAN": 35.0}}, {"charge": 1, "net_spin_μB": 1, "structure_in_HSE06": "One S lies 0.69 Å from a 2-fold site of O, with 1 Si at 2.17 Å and 1 Sn at 2.45 Å. One Sn lies 0.47 Å from a 4-fold site of Si, with 3 O at 1.88 to 1.91 Å and 1 S at 2.45 Å. Those two atoms are 2.45 Å apart.", "relaxation_energy_eV": {"HSE06": 3.46, "DD-r²SCAN": 4.08, "HISS": 3.91, "r²SCAN": 3.3}, "phonon_energy_meV": {"HSE06": 19, "DD-r²SCAN": 19, "HISS": 19, "r²SCAN": 19}, "Huang_Rhys_factor": {"HSE06": 170.0, "DD-r²SCAN": 200.0, "HISS": 190.0, "r²SCAN": 160.0}}], "electron_capture": {"reaction": "S_O–Sn_Si(+2) + e⁻ → S_O–Sn_Si(+1)", "centre": "attractive", "energy_released_eV": {"HSE06": 7.36, "DD-r²SCAN": 8.73, "HISS": 7.94, "r²SCAN": 7.09}, "barrier_rests_on_an_extended_curve_in": "DD-r²SCAN", "barrier_on_the_curves_eV": {"HSE06": "not found, as the level stops moving", "DD-r²SCAN": "over 2.5", "HISS": "not found, as too few points count", "r²SCAN": "not found, as the level stops moving"}, "Marcus's_barrier_eV": {"HSE06": 1.84, "DD-r²SCAN": 1.9, "HISS": 1.55}, "emitted_light_eV": {"HSE06": 3.91, "DD-r²SCAN": 4.65, "HISS": 4.02, "r²SCAN": 3.79}, "its_width_at_0_K_eV": {"HSE06": 0.5, "r²SCAN": 0.51}, "doubts_on_the_cross_section": "The coupling along the line is very weak, as it is where symmetry forbids it, so other vibrations, or a band just past the edge, may carry the capture. An attractive centre often captures much faster through its hydrogen-like states.", "direct_multiphonon_cross_section_at_300_K_cm²": {"DD-r²SCAN": "under 1e-24"}, "in_HSE06": {"coupling_eV_per_u½Å": 0.0008, "coupling_taken_at": "S_O–Sn_Si(+2)", "Sommerfeld_factor_at_300_K": 51.0}}, "hole_capture": {"reaction": "S_O–Sn_Si(+1) + h⁺ → S_O–Sn_Si(+2)", "centre": "repulsive", "energy_released_eV": {"HSE06": 0.46, "DD-r²SCAN": 1.85, "HISS": 1.04, "r²SCAN": -0.48}, "Marcus's_barrier_eV": {"HSE06": 0.49, "DD-r²SCAN": 0.2, "HISS": 0.4}, "absorbed_light_that_frees_the_carrier_eV": {"HSE06": 3.91, "DD-r²SCAN": 5.93, "HISS": 4.95, "r²SCAN": 2.81}, "no_cross_section": "No usable electron–phonon coupling was obtained."}, "agreement_between_methods": {"the_level_lies": {"in the gap's lower half": "HSE06, DD-r²SCAN and HISS", "outside the gap": "r²SCAN"}, "the_electron's_capture_is": {"inverted": "HSE06, DD-r²SCAN, HISS and r²SCAN"}, "the_hole's_capture_is": {"not inverted": "HSE06, DD-r²SCAN, HISS and r²SCAN"}, "range_of_λ_among_the_hybrids_as_percent_of_its_mean": 23}, "atoms_in_HSE06": {"orbital_that_takes_the_carrier": "By Löwdin's projections at x = 0.44 and one k-point, which can make like atoms differ, it has 66% on S1 (mostly p) and 16% on O1 (mostly p), and 1% on the half of the atoms that is furthest from the defect.", "bonds_and_near_distances_that_change_most_Å_from_+2_to_+1": ["O5–Sn1 2.294 → 3.656", "O1–S1 1.803 → 3.043", "O4–Sn1 2.111 → 2.967", "S1–Sn1 3.182 → 2.450", "O1–Sn1 2.149 → 1.907", "Si2–O1 1.753 → 1.617"], "columns": "atom | place at x = 0, in Å from the defect's middle | move to x = 1, in Å | moments at x = 0 and 1, in μB | Bader charges likewise", "nearest_atoms": ["S1 | 1.22 0.15 0.42 | -0.06 -0.32 0.60 | 0.00 0.78 | -0.14 -0.56", "Sn1 | -1.61 0.44 -1.01 | 0.92 -0.26 0.46 | 0.00 0.02 | 2.59 2.45", "O1 | 0.53 0.55 -1.20 | 0.10 0.12 -0.65 | 0.00 0.02 | -1.31 -1.45", "Si1 | 1.21 -1.95 1.27 | 0.09 -0.33 0.31 | 0.00 0.03 | 3.21 3.26", "O2 | -1.69 1.33 0.62 | 0.00 0.10 -0.17 | 0.00 0.01 | -1.46 -1.46", "O3 | -1.50 -1.43 -0.93 | -0.15 0.06 -0.06 | 0.00 0.00 | -1.40 -1.44", "O4 | -2.20 1.79 -2.53 | 0.01 -0.04 -0.04 | 0.00 0.00 | -1.57 -1.67", "O5 | -3.88 0.66 -1.24 | -0.33 -0.01 -0.18 | 0.00 0.00 | -1.62 -1.68", "Si2 | 1.28 1.91 -2.00 | -0.10 0.22 -0.26 | 0.00 0.00 | 3.33 3.34"]}, "curves_in_HSE06": {"columns": "x | Q in u½Å | the cell's energy in eV above its own minimum, of S_O–Sn_Si(+2) | of S_O–Sn_Si(+1). Brackets mark a point that the curve leaves out, as one charge's electrons are changing their state there or before it, and a dash one that wasn't obtained.", "points": ["-0.29 | -4.38 | 2.650 | 6.201", "-0.23 | -3.43 | 1.443 | 4.938", "-0.16 | -2.42 | 0.632 | 4.055", "-0.10 | -1.54 | 0.230 | 3.575", "0.00 | 0.00 | 0.000 | 3.125", "0.11 | 1.66 | 0.182 | 2.747", "0.22 | 3.33 | 0.592 | 2.280", "0.33 | 4.99 | 1.064 | 1.861", "0.44 | 6.66 | 1.472 | 1.493", "0.56 | 8.32 | 1.737 | 1.126", "0.67 | 9.99 | 1.836 | 0.745", "0.78 | 11.65 | 1.820 | 0.385", "0.89 | 13.31 | 1.774 | 0.110", "1.00 | 14.98 | (1.800) | 0.000", "1.13 | 16.91 | (2.051) | 0.184", "1.23 | 18.42 | (2.483) | 0.617", "1.34 | 20.06 | (3.231) | 1.406", "1.46 | 21.79 | (4.334) | 2.593"]}, "host_crystal": {"primitive_cell_Å": ["4.9192 0.0000 0.0000", "-2.4596 4.2602 0.0000", "0.0000 0.0000 5.4160"], "supercell_matrix": [[-2, 1, 0], [-2, -3, 0], [2, 1, 2]], "nearest_image_Å": 13, "means_over_directions_in_r²SCAN": {"optical_permittivity": 2.4, "static_permittivity": 4.5, "mean_longitudinal_optical_phonon_meV": 124}, "masses_of_one_band_and_valley_in_HSE06": {"electron": {"density_of_states": 0.49, "harmonic_mean": 0.49}, "hole": {"density_of_states": 4.2, "harmonic_mean": 3.0}}}, "notes_on_the_results": {"notes_with_values_in_HSE06_unless_they_name_another_method": ["This S_O–Sn_Si(+2) lies 0.40 eV above the lowest that was found at that charge, and so is metastable. The level between the two charges' lowest states is at 0.85 eV from the valence band's edge.", "In S_O–Sn_Si(+2), S has left its site.", "In S_O–Sn_Si(+2), Sn has left its site.", "S_O–Sn_Si(+2) is never the lowest charge (a negative U), by at least 0.24 eV: +3 and +1 are equal at 1.09 eV from the valence band's edge.", "At the other charge's structure S_O–Sn_Si(+2) has a lower electronic state than the one whose values are given: by 0.68 eV in DD-r²SCAN (net spin 2 μB), 0.56 eV in HISS (net spin 2 μB) and 0.32 eV in r²SCAN (net spin 2 μB).", "In HSE06 and r²SCAN the level stops moving along the line before it reaches the conduction band. An excited state, which an extended curve may follow, or other motions could still take it there, so this doesn't show that electrons are captured slowly.", "In HSE06 and r²SCAN the carrier moves to other atoms on the way to the conduction band, and the curves follow it. Its first orbital might still reach the band.", "In HSE06, DD-r²SCAN and HISS an atom moves by over 0.6 Å, so one straight vibration describes the change only roughly.", "In DD-r²SCAN and HISS the carrier changes its orbital on the defect between the minima. The curves keep to one orbital, so barriers beyond that change are less sure.", "In r²SCAN the level lies outside the gap, so one of the two charges would give up its carrier to a band.", "In r²SCAN the relaxation energy of S_O–Sn_Si(+2) is from a calculated point that the curves leave out, where the carrier has partly spread. The extended curve passes above it, at 1.57 eV, since the spreading lowers that point and the extension can overshoot.", "In r²SCAN a curve has a hump between the minima, so the straight line is a poor path, and its barriers, phonon energies and cross-sections may be far off.", "A level that involves a strongly relaxed state can depend on the cell. "]}, "run_times": ["HSE06 relaxation and search for lower electronic states in our DFT code, 4 runs (144 atoms): 18 to 34 s each on one H100.", "HSE06 in our DFT code: both charges' relaxations, the points of both curves, and the searches for lower electronic states (144 atoms): 181 s on one H100.", "HSE06 relaxation of the perfect supercell, and band edges in the primitive cell, in our DFT code (144 atoms): 15 s on one H200.", "HSE06 electron–phonon couplings with the band edges in our DFT code (144 atoms): 48 s on one H100.", "DD-r²SCAN in our DFT code: both charges' relaxations, the points of both curves, and the searches for lower electronic states (144 atoms): 423 s on one H100.", "DD-r²SCAN relaxation of the perfect supercell, and band edges in the primitive cell, in our DFT code (144 atoms): 14 s on one H200.", "HISS in our DFT code: both charges' relaxations, the points of both curves, and the searches for lower electronic states (144 atoms): 285 s on one H100.", "HISS relaxation of the perfect supercell, and band edges in the primitive cell, in our DFT code (144 atoms): 24 s on one H200.", "r²SCAN in our DFT code: both charges' relaxations, the points of both curves, and the searches for lower electronic states (144 atoms): 886 s on 32 vCPUs (AMD EPYC 9755).", "r²SCAN relaxation of the perfect supercell, and band edges in the primitive cell, in our DFT code (144 atoms): 10 s on 32 vCPUs (AMD EPYC)."]}